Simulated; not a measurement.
{"material": "amorphous Ge₂₆As₅Te₄₄Se₂₅", "nominal_atomic_percent": {"As": 5.0, "Ge": 26.0, "Se": 25.0, "Te": 44.0}, "how_its_cells_were_made": "A learned potential (a NEP) cooled 6 melts of about 100 atoms (starting temperature 1200 K) at 0.7 K/ps, under 0.3 GPa, and another, PET-MAD, annealed them. VASP, in r²SCAN+rVV10 without spin, then relaxed each glass's atoms and volume at 0 K. The melts were cooled under a load, which was chosen to bring six trial glasses near their measured densities. So fast a quench leaves more disorder than a real glass has, and the composition may really crystallise or unmix.", "cell": "Number 5 of 6. One cell's values scatter about the glass's.", "atoms_in_the_cell": {"As": 4, "Ge": 26, "Se": 25, "Te": 44}, "structure": {"method": "A learned potential's quench, last relaxed in r²SCAN+rVV10 by our DFT code.", "cubic_cell_side_angstrom": 14.9, "positions_angstrom": {"As": [[1.26, 5.3, 4.31], [11.22, 12.89, 10.42], [5.56, 0.58, 7.79], [10.09, 12.91, 2.3]], "Ge": [[0.49, 11.57, 12.8], [13.4, 13.27, 11.35], [8.97, 6.19, 11.07], [12.53, 5.38, 10.52], [9.85, 2.84, 3.08], [5.17, 8.77, 2.82], [5.71, 6.0, 11.42], [10.09, 7.52, 12.86], [12.52, 10.12, 2.71], [10.52, 0.31, 11.29], [9.11, 10.42, 12.59], [7.79, 9.47, 4.98], [2.43, 0.52, 6.23], [0.64, 3.09, 1.15], [2.0, 0.51, 2.51], [7.28, 14.57, 0.44], [3.18, 4.25, 13.37], [7.8, 13.27, 12.05], [0.54, 10.43, 4.53], [4.4, 10.03, 4.83], [8.51, 1.69, 6.12], [12.88, 4.86, 6.41], [9.98, 10.48, 5.35], [13.29, 1.78, 9.51], [7.83, 5.35, 5.17], [2.11, 10.76, 0.87]], "Se": [[11.65, 8.97, 4.61], [5.99, 13.86, 13.45], [7.42, 11.13, 11.06], [13.36, 12.49, 13.62], [10.91, 2.07, 9.55], [0.9, 14.74, 4.5], [7.91, 1.7, 3.83], [7.54, 8.83, 2.74], [11.03, 9.39, 11.69], [14.07, 11.84, 3.05], [7.16, 7.71, 10.6], [10.7, 10.76, 1.36], [8.15, 0.15, 10.61], [6.27, 11.11, 5.77], [8.48, 8.74, 14.14], [6.64, 5.11, 3.09], [2.57, 2.85, 2.56], [13.74, 4.15, 2.32], [4.65, 0.58, 5.5], [0.98, 4.63, 14.29], [1.68, 2.69, 7.04], [10.31, 12.72, 4.69], [7.67, 14.59, 7.06], [0.08, 11.71, 10.47], [9.67, 12.62, 13.41]], "Te": [[4.4, 6.24, 3.18], [13.7, 8.05, 1.63], [9.17, 3.34, 0.62], [2.97, 3.39, 10.89], [11.82, 12.89, 7.88], [11.79, 6.04, 14.17], [4.13, 13.96, 2.19], [0.2, 0.56, 0.62], [7.47, 7.46, 6.61], [1.34, 8.62, 2.53], [5.47, 1.48, 1.24], [14.56, 6.87, 5.69], [4.47, 6.47, 13.7], [4.65, 8.87, 8.68], [14.21, 0.86, 11.73], [1.2, 9.26, 13.63], [14.52, 3.25, 4.7], [2.76, 11.98, 4.3], [3.01, 9.36, 11.02], [7.33, 3.75, 7.17], [11.14, 1.56, 6.38], [11.41, 3.93, 12.4], [0.18, 7.59, 9.15], [12.8, 8.9, 8.12], [4.3, 11.49, 12.28], [14.0, 7.21, 11.68], [2.07, 13.99, 8.39], [14.04, 0.19, 7.61], [7.5, 12.46, 1.93], [2.98, 8.58, 6.5], [4.53, 2.03, 13.45], [14.28, 4.17, 8.97], [10.27, 5.18, 4.17], [10.58, 6.22, 8.97], [3.89, 5.74, 9.56], [2.39, 13.25, 13.34], [11.74, 1.13, 3.67], [9.92, 10.68, 7.92], [14.04, 11.12, 7.05], [9.54, 0.82, 14.62], [4.66, 9.91, 0.56], [7.53, 4.13, 11.71], [3.15, 4.52, 5.98], [4.78, 13.13, 8.54]]}}, "density": {"method": "The volume that VASP's r²SCAN+rVV10 gave after the learned potential's quench.", "known_error": "It was about 4% under the measured density in 32 chalcogenide glasses and films.", "g_per_cm3": 4.91}, "thermal_conductivity": {"method": "Calculated by the harmonic theory of Allen and Feldman, in r²SCAN+rVV10 without spin, by our plane-wave PAW DFT code. That relaxed the cell's atoms again at its volume, to 0.003 eV/Å, and found its force constants by perturbation theory, at 300 eV and Γ. They were interpolated to 4×4×4 wavevectors, with the long-ranged forces of the Born charges. A mode's diffusivity sums its couplings to the others by the heat flux, and we gave that sum's delta function a Gaussian's standard deviation of 0.33 meV, which is four spacings of the lower half of the modes. The modes have Bose–Einstein statistics, and the structure is frozen at every temperature. Anharmonicity, the long free paths of sound waves, any electrons' heat and a film's interfaces are left out.", "known_error": "It usually reads low, and it failed its check on changes. For about 35 chalcogenide glasses and films at room temperature, it gave a median of about 0.75 of the measured value, and 0.6 to 1.15 for eight in ten. Most bulk selenides read about 0.7, as did Ge₂Sb₂Te₅, the best-measured film, while one laboratory's films and two Te-rich glasses mostly read high. It followed the changes among bulk Ge–Ga–Se glasses, but among like tellurides it did worse than assuming none. Other temperatures are unchecked, and many such glasses soften or crystallise below 600 K.", "at_300_k_w_per_m_k": 0.121, "along_x_y_and_z_at_300_k_w_per_m_k": [0.123, 0.124, 0.115], "by_temperature_w_per_m_k": {"100 K": 0.113, "150 K": 0.117, "200 K": 0.119, "250 K": 0.12, "300 K": 0.121, "400 K": 0.121, "500 K": 0.121, "600 K": 0.121}}, "dielectric_response": {"method": "Perturbation theory in r²SCAN+rVV10 by our DFT code, on one shifted k-point, with the ions' part from the harmonic modes at Γ. One soft mode can dominate that part in a cell.", "known_error": "These weren't checked against measurements, and defect levels in a quenched cell's gap can inflate them. In 99 chalcogenide cells the electronic constant was a median 6% above that of a method in VASP, and the static one 9%. In this cell, the program warned that the k-points may be too few for this response.", "electronic_dielectric_constant": 11.6, "static_dielectric_constant": 18.6, "mean_born_charges_e": {"As": 0.73, "Ge": 2.11, "Se": -1.47, "Te": -0.48}}, "run_times": ["r²SCAN+rVV10 relaxation, perturbation theory with a field and Allen–Feldman sums in our DFT code (99 atoms): 2,874 s on 16 vCPUs (AMD EPYC)."]}